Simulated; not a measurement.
{"material": "amorphous SiO₂/largely crystalline HfO₂ with an oxide layer of 75% Mg and 25% La", "family": "dipole layers between amorphous silica and largely crystalline hafnia", "design": {"dopant": "La", "codopant": "Mg", "share": 75}, "added_cations_1e14_per_cm2": {"La": 1.81, "Mg": 5.44}, "method": "Learned potentials made this structure. NEP89 quenched the two films, and PET-MAD relaxed them, and then, with every mass set to 25 u, melted the middle of the stack at 5000 K, held it at 3200 K for 4.5 ps, cooled it to 1400 K in 9 ps and then to 100 K, and relaxed it. r²SCAN at 500 eV (PAW, Γ point, dipole correction) then relaxed it for up to 12 steps, towards 0.12 eV/Å. Atoms tagged 0 stayed where the potentials put them, and those tagged 2 moved as one body. The undoped stacks' and crystalline oxides' values were calculated beforehand in the DFT code, with the same PAW files. A threshold shift is the vacuum step of a blank, which is the same stack with a layer of HfO₂, less this stack's.", "check_against_measurements": "This method missed its check: for six elements, differences between mean shifts were 0.32 V off, where 0.25 was allowed and predicting no change gives 0.44. That supports a large change's direction, and not its size. The other quantities are unchecked.", "limits": "There is no silicon channel, gate metal or fixed charge, and the layer was put at the interface by hand. The potentials have no explicit long-range electrostatics. PET-MAD's energies favour large dipoles more than r²SCAN's do, so it probably exaggerates differences between layers. The slab's free faces can set its gap. The melt's height is fixed by an assumed volume for each oxide, which the added thickness mostly repeats.", "note": "This is one small glass. Its step scatters from glass to glass by 0.6 to 1.2 V, depending on the layer, so only the mean of many is a prediction. A state's shares are as the DFT code divides it among the atoms, and another division would give other shares.", "zero_of_the_shifts": "The blank only adds HfO₂ to HfO₂, which should shift nothing, yet its vacuum step lies 0.26 ± 0.05 V from that of the stack with no layer, for an unknown cause. So the zero of these shifts is unsure by about that much, and those from the blank were mostly more negative than the measured ones.", "threshold_shift_of_all_cells_V": {"mean": -0.414, "standard_error": 0.083, "cells": 127, "mean_from_the_stack_with_no_layer": -0.152}, "r2SCAN": {"vacuum_step_hafnia_less_silica_eV": -0.582, "slab_gap_eV": 4.367, "highest_filled_state_shares": {"O": 0.95, "Si": 0.0, "Hf": 0.04, "La": 0.0, "Mg": 0.01}, "lowest_empty_state_shares": {"O": 0.66, "Si": 0.21, "Hf": 0.06, "La": 0.02, "Mg": 0.06}, "threshold_shift_V": -0.84, "largest_force_left_eV_per_angstrom": 0.059, "dopants": {"La": {"effective_coordination_number": 4.11, "oxygen_bond_angstrom": 2.368, "share_of_its_oxygens_on_Si": 0.6, "share_of_its_oxygens_on_Hf": 0.6}, "Mg": {"effective_coordination_number": 4.39, "oxygen_bond_angstrom": 2.037, "share_of_its_oxygens_on_Si": 0.52, "share_of_its_oxygens_on_Hf": 0.67}}, "Si_O_Si_bridges": 39, "oxygens_on_one_Si": 18, "O_O_bonds": 0}, "structure_from_the_learned_potentials": {"cell_angstrom": [10.5, 10.5, 29.0], "elements": "O O Si O O O O O O Si Si O Si Si Si O O O Si O O O Si O O O Si Si O O Si O O O Si O Si O O Si O O O O O Si O Si O Si Si O O Si Si Si O O O O O Si O O O O Si Si O O O O Hf Hf O Hf O O Hf O Hf O O Hf Hf O Hf O Hf O O O O O O Hf O O O O O Hf O Hf O O Hf Hf O O Hf O O O O O O O O O Hf O O O O Hf O O Hf Hf Hf O O Hf O Hf Hf O O O O O Hf O O La Mg Mg O O Mg Mg O Mg La O Mg O O O O", "tags": "10000100011111010100010000011110100100011101110110011100100100010010101011121212111122212122221111112211112121212221212212112212111122222222112211111111111111111", "positions_angstrom": [[5.176, 4.152, 10.448], [2.27, 1.735, 8.673], [4.449, 5.534, 6.475], [8.019, 7.15, 5.483], [8.524, 3.012, 6.707], [9.795, 5.806, 10.425], [5.318, 6.712, 5.735], [0.569, 9.319, 8.923], [6.514, 10.289, 7.973], [2.772, 0.727, 9.871], [1.547, 7.502, 12.556], [5.856, 9.163, 10.076], [0.77, 3.193, 16.085], [0.871, 0.156, 12.39], [6.81, 8.898, 8.791], [1.031, 9.044, 12.417], [5.598, 1.404, 6.11], [8.337, 9.009, 9.407], [6.651, 0.181, 6.375], [6.735, 7.722, 7.681], [9.37, 0.597, 8.126], [3.541, 2.369, 12.991], [8.494, 4.187, 7.82], [1.124, 5.967, 8.598], [9.398, 8.479, 7.174], [2.342, 7.92, 7.452], [1.857, 1.486, 7.085], [9.887, 4.122, 10.381], [4.257, 0.977, 10.593], [9.902, 9.734, 15.481], [6.904, 3.087, 14.741], [7.057, 4.287, 8.52], [6.078, 3.227, 13.34], [2.818, 5.676, 6.381], [5.484, 4.293, 8.865], [6.755, 7.227, 16.385], [4.62, 2.615, 6.608], [8.17, 0.663, 5.938], [8.886, 5.684, 7.404], [5.567, 10.422, 11.085], [8.344, 2.57, 14.174], [7.165, 9.892, 14.982], [1.88, 10.378, 6.853], [1.728, 0.632, 13.734], [1.055, 4.225, 10.567], [0.937, 5.836, 10.19], [4.791, 5.529, 8.071], [3.808, 7.502, 14.82], [3.397, 1.204, 15.57], [1.972, 9.331, 8.087], [1.638, 6.504, 7.132], [9.031, 3.481, 11.528], [9.871, 0.674, 12.673], [6.424, 6.242, 15.129], [9.27, 1.555, 6.803], [6.573, 7.714, 6.061], [1.807, 6.896, 11.045], [0.367, 1.914, 6.526], [4.869, 4.063, 5.876], [6.566, 1.258, 11.307], [4.868, 2.918, 8.209], [9.285, 6.987, 6.521], [3.149, 9.836, 9.079], [6.344, 2.026, 15.828], [9.59, 3.572, 8.848], [6.321, 9.27, 5.588], [2.683, 1.898, 14.268], [9.541, 9.507, 8.43], [1.65, 0.699, 11.045], [3.066, 2.214, 6.288], [2.906, 7.525, 13.457], [0.346, 6.641, 6.13], [4.922, 9.68, 19.404], [1.356, 4.229, 19.421], [3.093, 3.116, 19.588], [3.113, 0.672, 21.98], [6.589, 5.597, 19.929], [8.363, 9.763, 21.501], [6.598, 1.789, 18.01], [6.612, 7.358, 23.514], [8.426, 4.099, 19.392], [7.951, 10.449, 17.6], [10.155, 5.634, 19.813], [5.071, 2.699, 11.791], [10.112, 5.919, 21.991], [3.109, 4.545, 23.465], [8.366, 3.254, 23.088], [4.887, 0.299, 17.694], [4.864, 8.506, 23.085], [6.613, 0.465, 19.811], [1.364, 7.035, 21.699], [4.861, 1.79, 21.694], [4.863, 7.037, 21.696], [3.111, 9.796, 23.448], [1.714, 3.059, 17.443], [8.177, 9.527, 19.361], [1.434, 5.564, 17.878], [10.426, 1.81, 16.129], [6.996, 4.681, 15.266], [10.081, 0.015, 19.649], [10.111, 7.357, 23.514], [3.113, 5.918, 21.991], [3.158, 0.462, 19.812], [3.229, 1.778, 18.052], [4.86, 2.947, 17.814], [6.573, 3.128, 19.585], [6.612, 5.922, 21.988], [4.9, 4.376, 19.384], [10.117, 2.105, 23.508], [3.329, 8.461, 19.186], [8.363, 8.509, 23.086], [1.617, 0.343, 17.788], [8.368, 4.514, 21.508], [1.367, 1.789, 21.689], [1.358, 9.761, 21.501], [1.734, 3.129, 14.751], [6.615, 9.801, 23.457], [3.069, 5.682, 19.894], [4.868, 9.762, 21.502], [10.118, 4.547, 23.465], [1.475, 9.612, 19.344], [3.113, 2.102, 23.514], [6.412, 8.413, 19.216], [8.336, 5.399, 17.911], [4.858, 4.511, 21.509], [4.862, 3.254, 23.089], [8.359, 2.605, 17.923], [6.613, 4.548, 23.459], [2.998, 6.784, 18.102], [8.298, 8.789, 16.216], [10.051, 6.405, 17.648], [10.273, 3.026, 19.478], [8.361, 7.038, 21.697], [10.115, 0.67, 21.981], [6.613, 2.108, 23.51], [1.363, 8.505, 23.086], [6.613, 0.672, 21.982], [3.115, 7.355, 23.517], [10.112, 9.799, 23.456], [8.364, 1.789, 21.694], [4.827, 6.23, 14.789], [1.021, 8.123, 18.094], [1.366, 3.254, 23.087], [1.363, 4.51, 21.506], [5.307, 9.811, 12.494], [9.353, 5.447, 14.119], [8.357, 1.876, 12.217], [9.285, 0.946, 14.773], [2.82, 7.436, 16.114], [10.392, 4.545, 16.051], [10.024, 1.538, 18.109], [5.286, 0.205, 15.591], [8.825, 8.041, 18.212], [6.249, 8.727, 13.724], [1.552, 9.582, 15.821], [0.452, 6.614, 13.27], [6.726, 6.66, 18.283], [9.525, 7.12, 15.849], [4.776, 5.868, 17.962], [7.227, 6.944, 13.898], [4.598, 8.896, 14.944]]}, "structure_after_r2SCAN": {"cell_angstrom": [10.5, 10.5, 29.0], "elements": "O O Si O O O O O O Si Si O Si Si Si O O O Si O O O Si O O O Si Si O O Si O O O Si O Si O O Si O O O O O Si O Si O Si Si O O Si Si Si O O O O O Si O O O O Si Si O O O O Hf Hf O Hf O O Hf O Hf O O Hf Hf O Hf O Hf O O O O O O Hf O O O O O Hf O Hf O O Hf Hf O O Hf O O O O O O O O O Hf O O O O Hf O O Hf Hf Hf O O Hf O Hf Hf O O O O O Hf O O La Mg Mg O O Mg Mg O Mg La O Mg O O O O", "tags": "10000100011111010100010000011110100100011101110110011100100100010010101011121212111122212122221111112211112121212221212212112212111122222222112211111111111111111", "positions_angstrom": [[5.181, 4.178, 10.44], [2.27, 1.735, 8.673], [4.449, 5.534, 6.475], [8.019, 7.15, 5.483], [8.524, 3.012, 6.707], [9.881, 5.752, 10.472], [5.318, 6.712, 5.735], [0.569, 9.319, 8.923], [6.514, 10.289, 7.973], [2.777, 0.715, 9.858], [1.65, 7.373, 12.468], [5.843, 9.118, 10.068], [0.744, 2.848, 15.907], [0.869, -0.016, 12.284], [6.81, 8.898, 8.791], [1.033, 8.871, 12.284], [5.598, 1.404, 6.11], [8.336, 9.019, 9.408], [6.651, 0.181, 6.375], [6.735, 7.722, 7.681], [9.37, 0.597, 8.126], [3.584, 2.246, 12.89], [8.494, 4.187, 7.82], [1.124, 5.967, 8.598], [9.398, 8.479, 7.174], [2.342, 7.92, 7.452], [1.857, 1.486, 7.085], [9.955, 4.075, 10.372], [4.271, 0.94, 10.56], [10.003, 9.382, 15.251], [6.992, 2.873, 14.607], [7.057, 4.287, 8.52], [6.16, 3.092, 13.216], [2.818, 5.676, 6.381], [5.484, 4.293, 8.865], [6.829, 6.968, 16.151], [4.62, 2.615, 6.608], [8.17, 0.663, 5.938], [8.886, 5.684, 7.404], [5.601, 10.417, 11.046], [8.416, 2.348, 14.036], [7.388, 9.698, 14.741], [1.88, 10.378, 6.853], [1.786, 0.422, 13.58], [1.126, 4.148, 10.497], [1.016, 5.769, 10.178], [4.791, 5.529, 8.071], [3.976, 7.288, 14.645], [3.461, 0.973, 15.393], [1.972, 9.331, 8.087], [1.638, 6.504, 7.132], [9.152, 3.418, 11.55], [9.86, 0.466, 12.522], [6.522, 6.002, 14.881], [9.27, 1.555, 6.803], [6.573, 7.714, 6.061], [1.963, 6.797, 10.962], [0.367, 1.914, 6.526], [4.869, 4.063, 5.876], [6.613, 1.238, 11.147], [4.868, 2.918, 8.209], [9.285, 6.987, 6.521], [3.149, 9.836, 9.079], [6.402, 1.764, 15.618], [9.59, 3.572, 8.848], [6.321, 9.27, 5.588], [2.719, 1.688, 14.124], [9.541, 9.507, 8.43], [1.624, 0.624, 10.974], [3.066, 2.214, 6.288], [3.02, 7.506, 13.331], [0.346, 6.641, 6.13], [4.989, 9.314, 19.149], [1.408, 3.846, 19.168], [3.145, 2.744, 19.344], [3.181, 0.268, 21.728], [6.648, 5.223, 19.675], [8.43, 9.36, 21.249], [6.652, 1.447, 17.814], [6.679, 6.955, 23.262], [8.47, 3.751, 19.147], [8.061, 10.122, 17.372], [10.224, 5.259, 19.555], [5.097, 2.654, 11.711], [10.18, 5.516, 21.739], [3.176, 4.142, 23.213], [8.434, 2.851, 22.836], [4.97, -0.042, 17.441], [4.932, 8.103, 22.833], [6.678, 0.091, 19.568], [1.432, 6.632, 21.447], [4.929, 1.386, 21.442], [4.931, 6.634, 21.444], [3.178, 9.392, 23.196], [1.719, 2.678, 17.236], [8.247, 9.164, 19.125], [1.514, 5.195, 17.623], [10.419, 1.46, 15.916], [7.106, 4.462, 15.108], [10.156, -0.351, 19.415], [10.179, 6.954, 23.262], [3.181, 5.515, 21.739], [3.233, 0.09, 19.559], [3.286, 1.425, 17.804], [4.918, 2.603, 17.586], [6.626, 2.755, 19.373], [6.68, 5.518, 21.736], [4.951, 4.017, 19.132], [10.184, 1.701, 23.256], [3.4, 8.095, 18.957], [8.431, 8.105, 22.834], [1.702, -0.033, 17.536], [8.436, 4.11, 21.256], [1.435, 1.386, 21.437], [1.426, 9.357, 21.249], [1.722, 2.881, 14.585], [6.683, 9.398, 23.205], [3.137, 5.301, 19.642], [4.936, 9.358, 21.25], [10.185, 4.144, 23.213], [1.552, 9.244, 19.094], [3.181, 1.698, 23.262], [6.485, 8.057, 18.947], [8.379, 5.079, 17.692], [4.926, 4.108, 21.257], [4.93, 2.851, 22.837], [8.399, 2.277, 17.675], [6.681, 4.144, 23.207], [3.056, 6.425, 17.877], [8.407, 8.457, 16.008], [10.121, 6.034, 17.418], [10.311, 2.659, 19.245], [8.429, 6.634, 21.445], [10.182, 0.266, 21.729], [6.68, 1.704, 23.258], [1.431, 8.101, 22.834], [6.68, 0.269, 21.73], [3.183, 6.952, 23.265], [10.18, 9.396, 23.204], [8.432, 1.385, 21.442], [4.927, 5.974, 14.503], [1.1, 7.746, 17.862], [1.433, 2.85, 22.835], [1.431, 4.106, 21.254], [5.419, 9.862, 12.496], [9.475, 5.145, 13.893], [8.424, 1.755, 12.099], [9.153, 0.573, 14.647], [2.996, 7.187, 15.93], [10.374, 4.207, 15.888], [10.038, 1.163, 17.892], [5.384, -0.027, 15.336], [8.932, 7.709, 17.973], [6.425, 8.555, 13.493], [1.632, 9.265, 15.571], [0.644, 6.391, 13.182], [6.768, 6.301, 18.032], [9.587, 6.773, 15.624], [4.838, 5.514, 17.705], [7.333, 6.71, 13.658], [4.846, 8.622, 14.78]]}, "run_times": ["melt and quench of 2 cells with the learned potential PET-MAD, 64 runs (161 atoms): 1,964 to 5,217 s each on 4 vCPUs (AMD EPYC, Intel Xeon).", "r²SCAN relaxation, 127 runs (161 atoms): 102 to 968 s each on 16 vCPUs (AMD EPYC, Intel Xeon).", "HSE06 single point, 4 runs (161 atoms): 380 to 702 s each on 16 vCPUs (AMD EPYC, Intel Xeon)."]}